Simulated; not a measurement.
{"formula": "ZrCo3Al2", "space_group": "P4/mmm", "property": "magnetocrystalline anisotropy and orbital moments", "method": {"name": "r²SCAN with spin–orbit coupling, in the projected form, by second variation, summed by tetrahedra", "program": "dft", "known_error": "On 20 ferromagnetic metals in our tests, given their measured structures and orders, it had the measured easy direction for 16 and the anisotropy constant within a factor of two for 10, but another order can reverse its sign. r²SCAN has no unique form for spins that can tilt. On 60 random magnets with small cells, in the DFT code but with smearing, older PAW data and coarser k-meshes, the spin–orbit part in its multicollinear form, which we trust less, differed from the projected form's by a median of 21%, and had the other sign for 6. In the projected form, second variation came within 10% of self-consistent runs for 56 of the 58 of those that had both."}, "notes": ["In the calculated order, spins are parallel out to 2.81 Å, and opposed in half of the Co1–Co1 pairs at 2.95 Å and in half of the Co2–Co2 pairs at 2.95 Å. An element's sites are numbered as they come in the structure. The real crystal's pattern can be another.", "The anisotropy is for 0 K, and includes the dipolar energy. We haven't tested the orbital moments against measurements.", "The remaining notes are on the crystal's structure and ground state.", "r²SCAN puts the magnetic metals Cr, Fe and Co too low in energy beside many of their compounds, so one that has been made can seem unstable, most of all where that element is among its competing phases.", "r²SCAN can give a metal moments that are too large, or that the real one lacks, and can choose the wrong order."], "caution": "The crystal's structure or ground state is in some doubt; see the notes after the results.", "structure": {"cell": {"a": 2.955, "c": 9.05}, "sites": [["Zr", "1a", 0, 0, 0], ["Co", "1d", 0.5, 0.5, 0.5], ["Co", "2h", 0.5, 0.5, 0.1895], ["Al", "2g", 0, 0, 0.3458]], "relaxed_in": "r²SCAN", "starting_structure": "a guess, made by putting other elements into a known structure and scaling its cell"}, "values": {"anisotropy_constant_MJ_per_m3": 0.3, "anisotropy_energy_meV_per_magnetic_atom": 0.05, "easy_axis": "a", "hard_axis": "b", "direction_is_clear_of_the_k_point_error": true, "orbital_moments_μB": {"spins along a": {"Co1": 0.036, "Co2": 0.048}, "spins along c": {"Co1": 0.036, "Co2": 0.046}}}, "ground_state": {"method": "r²SCAN", "program": "dft", "energy_above_hull_meV_per_atom": 139, "magnetic_order": "antiferromagnetic"}, "notes_on_the_results": {"notes": ["Spin–orbit coupling is added to the collinear state by second variation. In r²SCAN the spin moments within atomic spheres are Co1 ±0.83, Co2 ±1.17 μB.", "The easiest direction is a. Spins along c cost 0.050 meV per magnetic atom more, and along b, the hardest, 0.111. The barrier between the first two is K = 0.302 MJ/m³, to within about 0.003 from the k-points and how they are summed. The order has less symmetry than the crystal, and this is for the domain whose spins are reversed by the shortest step along b and kept by that along a.", "In meV per magnetic atom, the energy along c less that along a is made of +0.050 from spin–orbit coupling in second variation with smearing, −0.001 from removing the smearing and +0.000 from the dipolar fields between the atoms (without a sample's shape). Half the change in each element's spin–orbit energy is Zr +0.010, Co +0.040, Al +0.000. That splits what two elements cause together equally between them, and would add up to the first part if second order were exact.", "Orbital moments are means over a site's atoms, projected on orthogonalised (Löwdin) atomic orbitals, in second variation, and positive where parallel to the atom's spin.", "The dipolar part is summed over the spin density of the run without spin–orbit coupling. It leaves out each atom's field on itself, taking an atom to be all the points that lie nearest to it.", "In its projected form, r²SCAN sees the spin density only along the direction that is being tested, so a tilt of the spins away from that direction has no exchange field.", "The finest k-mesh has 2,048 points. The directions' energies are summed on it by tetrahedra, which have no smearing but converge more slowly with the k-mesh. The density, the spin and orbital moments and the elements' shares have a Gaussian smearing of 0.1 eV. The PAW data and the cutoff, of 561 eV, are the defaults of the DFT code.", "The remaining notes are on the crystal's structure and ground state.", "In its magnetic order, a distortion strains the crystal by up to 1.8%, which is averaged out in the structure that is given."]}, "run_times": {"this_property": ["r²SCAN single point (12 atoms, 256 k-points, spin-polarised): 27 s on 8 vCPUs (Intel Xeon).", "NumPy and SciPy, dipolar sum over the spin density: 5 s on 8 vCPUs (Intel Xeon).", "r²SCAN single point with force-theorem magnetic anisotropy, continued from the converged state, 2 runs (12 atoms, 256 k-points, spin-polarised): 72 s and 3.6 min (2,048-point k-mesh for the non-self-consistent bands) on 8 vCPUs (Intel Xeon).", "Together these used 42 vCPU-minutes."]}}